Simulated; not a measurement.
{"formula": "ZrMo2", "space_group": "Fd-3m", "property": "the elastic constants, and the bulk, shear and Young's moduli", "method": {"name": "small strains, starting from the crystal as relaxed in optB88-vdW", "program": "VASP 6.6.1", "run_in": "optB88-vdW", "as_run": ["VASP strained the relaxed crystal, in optB88-vdW."], "in_general": "The cell is strained slightly along each independent direction, its atoms are relaxed, and the elastic constants are read from the stresses, in the ground state's own method and magnetic order. The moduli are Hill's means for a dense polycrystal at 0 K. They say how a perfect crystal gives at first, and nothing of when it yields or breaks. Our DFT code, VASP or ABINIT gives the forces and stresses, and our own scripts fit the constants to them. Outside our DFT code they also relax the atoms, and they correct VASP's stress for its cutoff."}, "notes": ["VASP strained the relaxed crystal, in optB88-vdW."], "values": {"bulk_modulus_in_GPa": 193, "shear_modulus_in_GPa": 54, "Young's_modulus_in_GPa": 148}, "structure": {"origin_choice": 2, "cell": {"a": 7.599}, "sites": [["Zr", "8a", 0.125, 0.125, 0.125], ["Mo", "16d", 0.5, 0.5, 0.5]], "relaxed_in": "optB88-vdW", "starting_structure": "a measured one from the Crystallography Open Database"}, "notes_on_the_results": {"notes": ["Elastic constants in GPa (atoms relaxed under strains of about 2%): C₁₁ = 253, C₁₂ = 163, C₄₄ = 60.4.", "A polycrystal, by Hill's mean: bulk modulus 193 GPa, shear modulus 53.8 GPa, Young's modulus 148 GPa, Poisson's ratio 0.37."]}, "run_times": {"this_calculation": ["The learned potential PET-OMat, finite-difference Hessian to precondition DFT's relaxation, 2 runs (6 atoms): 9 s each on 4 vCPUs (AMD EPYC).", "VASP, optB88-vdW relaxation in a fixed cell for the elastic constants, 2 runs (6 atoms, 13×13×13 k-mesh, 3 steps): 9.1 to 9.9 min each on 16 vCPUs.", "Together these used 5.1 vCPU-hours."]}}